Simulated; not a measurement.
{"formula": "Fe4GeO8", "space_group": "C2/m", "property": "refractive index and optical absorption", "method": {"name": "r²SCAN+U by independent particles, moved to HSE06's gap, without excitons, local fields, phonons or spin–orbit coupling", "program": "dft", "known_error": "We have no test on magnets, and in our tests on 54 other crystals with direct gaps over 1.2 eV, it missed the refractive index measured below the gap by 3% on average."}, "notes": ["In a magnet one shift for all transitions is crude, and those within an ion's own shell, which colour many such crystals, are missing. Its magnetic order, with its orbitals, has less symmetry than the given structure, and so adds to any difference between polarisations. Domains, or warmth, would average that part out.", "The onsets share the error of HSE06's gap. In our tests on 44 magnetic insulators of 3d metals, HSE06 missed the measured gap, mostly an edge of absorption, by 0.7 eV on average, and was usually too wide.", "The remaining notes are on the crystal's structure and ground state.", "A non-collinear magnetic order, of which none was calculated, may be lower.", "In our tests on oxides, the gap in r²SCAN with a U missed measured ones by 0.5 eV on average, and was about as often too wide as too narrow.", "r²SCAN+U can choose the wrong magnetic order, or give one to a crystal that really has none."], "caution": "The crystal's structure or ground state is in some doubt; see the notes after the results.", "values": {"refractive_index_at_long_wavelengths": 2.11, "electronic_permittivity": 4.46, "refractive_index_at_589_nm": 2.2, "refractive_index_at_589_nm_by_polarisation": {"at 53° from c": 2.16, "at 20° from a": 2.18, "at 12° from b": 2.27}, "birefringence_at_long_wavelengths": 0.103, "birefringence_at_589_nm": 0.108, "abbe_number": 16, "onset_of_direct_absorption_at_1_per_μm_eV": 3.64, "onset_above_band_gap_eV": 0.1, "onset_of_direct_absorption_at_10_per_μm_eV": 3.85, "direct_absorption_at_589_nm_per_μm": 0, "efficiency_of_an_ideal_solar_cell_0.5_μm_thick_by_direct_absorption_percent": 0.7}, "structure": {"cell": {"a": 12.534, "b": 3.031, "c": 9.564, "beta": 125.32}, "sites": [["Fe", "4i", 0.2441, 0, 0.6411], ["Fe", "4i", 0.463, 0, 0.2842], ["Ge", "2a", 0, 0, 0], ["O", "4i", 0.1096, 0, 0.6922], ["O", "4i", 0.1587, 0, 0.2109], ["O", "4i", 0.354, 0, 0.5402], ["O", "4i", 0.4445, 0, 0.0735]], "relaxed_in": "r²SCAN+U (U = 2.5 eV on Fe)", "starting_structure": "a calculated one from the Open Quantum Materials Database"}, "ground_state": {"method": "r²SCAN+U", "program": "dft", "energy_above_hull_meV_per_atom": 58, "magnetic_order": "antiferromagnetic"}, "notes_on_the_results": {"notes": ["Every transition is moved up by 1.00 eV, which makes the least direct gap 3.59 eV, as in HSE06. The band gap in HSE06 is 3.55 eV, and without phonons nothing is absorbed between the two.", "The transition across r²SCAN+U's least direct gap is forbidden or nearly so: its Kane energy 2|p|²/m is under 0.01 eV. No transition at that point up to 3.0 eV higher has a mean Kane energy of 1 eV.", "The polarisations' onsets lie close together: their spread, from where one reaches 1 per μm to where all do, is 0.07 eV.", "Up to 11 eV, the mean ε₂, smoothed by 0.1 eV, has a peak of 5.3 at 5.4 eV.", "The remaining notes are on the crystal's structure and ground state.", "In its magnetic order, a distortion strains the crystal by up to 0.3% and shifts atoms by up to 0.03 Å, which is averaged out in the structure that is given."]}, "run_times": {"this_property": ["HSE06 single point with band energies (26 atoms, 32 k-points, bands at 7 k-points, spin-polarised): 64 s on 16 vCPUs (AMD EPYC).", "r²SCAN+U single point with independent-particle optics (26 atoms, 120 k-points, 235 bands, k·p interpolation between the k-points, spin-polarised): 2.5 min on 16 vCPUs (AMD EPYC).", "r²SCAN+U single point with independent-particle optics (26 atoms, 120 k-points, 1 k-point for the optics, 79 empty bands, spin-polarised): 71 s on 16 vCPUs (AMD EPYC).", "Together these used 75 vCPU-minutes."]}}